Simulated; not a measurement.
{"formula": "VMn2Ni9", "space_group": "P4/mmm", "property": "magnetic ground state among collinear orders", "method": {"name": "r²SCAN", "program": "dft", "known_error": "On metals of V to Ni other than oxides and halides in our tests, it told rightly whether a magnet has a net moment or is an antiferromagnet in 82 of 96, made strong magnets' net moments 14% too large on average, and gave moments to 13 of 22 that have no magnetic order. Its competing phases and elements may have used any of our builds. Put on one zero, their energies agreed within 0.13 meV per atom in nine of ten, but about one magnetic run in fifty ended in another state."}, "notes": ["The moments are spins alone, and a site's is that within a sphere whose radius is about 0.4 of its atom's shortest bond.", "A label such as Ni2 counts that element's sites, in the structure's order.", "Plain r²SCAN's moments in the antiferromagnetic metals that we tested were about right where the measured ones are large, but 1 to 2 μB too high where those are about 2 μB or less. Plain r²SCAN also gives moments, small or large, to many metals that have no magnetic order."], "caution": "Some of these results are doubtful; see the notes after them.", "structure": {"cell": {"a": 3.537, "c": 10.643}, "sites": [["V", "1a", 0, 0, 0], ["Mn", "2g", 0, 0, 0.3345], ["Ni", "1c", 0.5, 0.5, 0], ["Ni", "2e", 0, 0.5, 0.5], ["Ni", "2h", 0.5, 0.5, 0.3302], ["Ni", "4i", 0, 0.5, 0.1616]], "relaxed_in": "r²SCAN", "starting_structure": "a calculated one from the Alexandria database"}, "values": {"magnetic_order": "antiferromagnetic", "kind_of_order_is_decided_in_this_method": false, "net_moment_μB_per_formula_unit": 0.0, "site_moments_μB": {"Mn": [3.64, -3.64], "Ni2": [0.79, -0.79], "Ni3": [0.73, -0.73], "Ni4": [0.45, -0.45]}, "list_of_orders": [{"order": "the ground state's order (spins opposed in none of the Mn–Mn pairs at 3.53 Å, none at 5.00 Å, none at 7.07 Å and all at 7.12 Å)", "energy_meV_per_magnetic_atom": -0.7}, {"order": "parallel spins", "energy_meV_per_magnetic_atom": 0}, {"order": "spins opposed in 1/5 of the Mn–Mn pairs at 3.53 Å, 3/8 at 5.00 Å, half at 7.07 Å and none at 7.12 Å", "energy_meV_per_magnetic_atom": 56}, {"order": "spins opposed in 1/5 of the Mn–Mn pairs at 3.53 Å, half at 5.00 Å, none at 7.07 Å and none at 7.12 Å", "energy_meV_per_magnetic_atom": 64}, {"order": "spins opposed in all of the Mn–Mn pairs at 3.53 Å, none at 5.00 Å, none at 7.07 Å and all at 7.12 Å", "energy_meV_per_magnetic_atom": 113}]}, "ground_state": {"method": "r²SCAN", "program": "dft", "energy_above_hull_meV_per_atom": 9}, "notes_on_the_results": {"notes": ["By their coarse meshes of k-points, the list's energies can be several meV off.", "The magnetic order is undecided, since the lowest states are too close to rank with confidence. One of them has a net moment of 11.4 μB per formula unit, and the values are for another. Spins are parallel out to 6.63 Å, and opposed in all of the Ni3–Ni3 pairs at 7.03 Å and in none of the Mn–Mn pairs at 7.07 Å. That leaves out the Ni atoms with smaller moments. The spins form (001) layers 1.8 to 7.1 Å apart, three up and three down.", "This is the lowest state found from 14 collinear starts. The list's distances and energies, per magnetic atom, are from rougher runs with fewer k-points, on the structure relaxed from parallel spins. With the full k-points, and relaxed only where that promised a gain, this state lies 0.4 meV per magnetic atom below parallel spins. Relaxing this order promised next to no gain, so its structure is the one to which the parallel start relaxed. The list leaves out further states, from +67 up. The atoms that count as magnetic here are all of the Mn and 4/9 of the Ni."]}}